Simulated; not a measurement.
{"formula": "PtAg6", "space_group": "R-3m", "property": "electric field gradients and quadrupole couplings", "method": {"name": "r²SCAN", "program": "dft", "known_error": "These runs use's own PAW data, which differ from the ground state's."}, "notes": ["The gradients are for atoms at rest. Vzz is the tensor's principal value of largest size. A site's number counts its element's sites in the structure's order.", "Spin–orbit coupling is left out, which can move the gradients at and beside Pt. In our tests it moved some heavy elements' by next to nothing, and Bi's in Bi₂Se₃ by over half.", "We haven't compared a gradient at Pt with measurement, so the known error doesn't cover it."], "caution": "Some of these results are doubtful; see the notes after them.", "structure": {"cell": {"a": 4.581, "c": 19.658}, "sites": [["Pt", "3a", 0, 0, 0], ["Ag", "6c", 0, 0, 0.1415], ["Ag", "6c", 0, 0, 0.2853], ["Ag", "6c", 0, 0, 0.4272]], "relaxed_in": "r²SCAN", "starting_structure": "a calculated one from the Alexandria database"}, "values": {"sites": {"Pt": {"Vzz_1e21_V_per_m2": -1.95, "asymmetry": 0.0, "Vzz_axis": "along c (towards a neighbouring Ag)"}, "Ag1": {"Vzz_1e21_V_per_m2": -2.78, "asymmetry": 0.0}, "Ag2": {"Vzz_1e21_V_per_m2": 3.04, "asymmetry": 0.0}, "Ag3": {"Vzz_1e21_V_per_m2": 0.72, "asymmetry": 0.0}}}, "ground_state": {"method": "r²SCAN", "program": "dft", "energy_above_hull_meV_per_atom": 49, "magnetic_order": "none"}, "notes_on_the_results": {"notes": ["At Pt, a coarser mesh of k-points changes the gradient by 12%.", "By Löwdin's projections in the DFT code, Pt's d orbitals hold 9.37 electrons, and dxy + dx²−y² − (dxz + dyz)/2 − dz² is +0.01, with z along the axis of Vzz. These counts move charge from anions to cations, so they compare only between sites with like neighbours, and to about 0.03 electron. A positive imbalance makes Vzz more positive, but uneven p orbitals, which aren't counted, often outweigh it.", "The gradient at Pt is what is left of large parts that cancel.", "At Ag1, Ag2 and Ag3, a coarser mesh of k-points may change the gradient by up to a quarter, or by 0.04 × 10²¹ V/m² where it is small."]}, "run_times": {"this_property": ["r²SCAN single point with electric field gradients (7 atoms, 4,000 k-points): 1.9 min on 4 vCPUs (Intel Xeon).", "r²SCAN single point with electric field gradients on a coarser k-mesh as a check (7 atoms, 1,568 k-points): 77 s on 4 vCPUs (Intel Xeon).", "r²SCAN single point (7 atoms, 864 k-points): 13 s on 4 vCPUs (AMD EPYC).", "Together these used 14 vCPU-minutes."]}}